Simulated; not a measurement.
{"formula": "Ag2VO2(AsO4)", "space_group": "P-1", "property": "vacancy", "of": {"defect": "O vacancy", "charge": 0}, "method": {"name": "r²SCAN supercell, relaxed in a fixed cell", "program": "dft", "known_error": "In 25 pure metals the vacancy's energy was 0.3 eV from the measured one on average and up to 1.1 eV off, and O's in twelve oxides 0.8 eV and up to 1.9; no alloy or metallic compound was checked, and of magnetic compounds only two oxides, whose O vacancies were 0.3 and 0.9 eV too high."}, "notes": ["Only the neutral defect was calculated, though in a crystal with a gap a charged one may cost less.", "An element's sites are numbered in the order in which the structure lists them.", "The remaining notes are on the crystal's structure and ground state.", "r²SCAN puts Cu's and Ag's filled d levels too high, so such a compound's gap is typically 0.8 to 1.5 eV too narrow, and can close."], "caution": "Some of these results are doubtful; see the notes after them.", "values": {"formation_energy_with_its_atom_put_in_its_element_eV": null, "element_as": null, "change_of_net_moment_muB": null}, "structure": {"cell": {"a": 6.424, "b": 6.376, "c": 7.098, "alpha": 92.69, "beta": 115.85, "gamma": 89.47}, "sites": [["Ag", "2i", 0.1098, 0.3851, 0.2106], ["Ag", "2i", 0.3136, 0.5956, 0.6514], ["V", "2i", 0.1196, 0.08, 0.7296], ["As", "2i", 0.3461, 0.8504, 0.1906], ["O", "2i", 0.0022, 0.7952, 0.4999], ["O", "2i", 0.1653, 0.9966, 0.2579], ["O", "2i", 0.2103, 0.2685, 0.9083], ["O", "2i", 0.2259, 0.8114, 0.926], ["O", "2i", 0.3963, 0.6191, 0.3075], ["O", "2i", 0.4075, 0.0053, 0.7201]], "relaxed_in": "r²SCAN", "starting_structure": "a calculated one from the Materials Project"}, "ground_state": {"method": "r²SCAN", "program": "dft", "energy_above_hull_meV_per_atom": 1, "magnetic_order": "none"}, "notes_on_the_results": {"notes": ["Its energy isn't settled. Of the 81 atoms over 5.0 Å away, it moves 1 by more than the 0.5 Å that is allowed. The largest such move is Ag's 0.55 Å, so the supercell may be too small for it, or the crystal unstable. In a supercell of 120 atoms that repeats every 12.8 Å, the calculation gave 1.83 eV for the vacancy on O5, against O₂ molecules. A lone vacancy's energy in this crystal may be very different, so nothing here counts as a value. A learned potential (PET-OMat) gave DFT its first guess.", "The remaining notes are on the crystal's structure and ground state.", "The crystal's relaxation moved far from the starting structure."]}, "run_times": {"this_property": ["The learned potential PET-OMat, relaxations of a supercell with a vacancy (119 atoms, 6 defect positions): 9.1 min on 16 vCPUs (AMD EPYC).", "r²SCAN relaxation in a fixed cell, 11 runs (8 k-points): from 1.8 min (120 atoms, 7 steps) to 10 min (119 atoms, spin-polarised, 12 steps) on 16 vCPUs, summing to 49 min.", "r²SCAN relaxation in a fixed cell (119 atoms, 8 k-points, 17 steps): 14 s on one H100 GPU.", "r²SCAN single point, 15 runs (119 atoms): from 64 s (8 k-points, spin-polarised) to 3.7 min (12 k-points) on 16 vCPUs, summing to 32 min.", "r²SCAN single point, 5 runs (119 atoms, 8 k-points, spin-polarised): 6 s each on one H100 GPU, summing to 31 s.", "r²SCAN single point, 5 runs: from 9 s (20 atoms, 48 k-points) to 4.0 min (119 atoms, 8 k-points) on 4 vCPUs, summing to 11 min.", "Together these used 25 vCPU-hours and 44 s of an H100.", "Its runs, timed or not, include those on the perfect crystal, but not any shared ones behind its element's energy."]}}